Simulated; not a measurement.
{"formula": "Si", "space_group": "Fd-3m", "property": "lattice thermal conductivity", "of": {"temperature_K": 300}, "method": {"name": "the phonons' Boltzmann equation with three-phonon, four-phonon and isotope scattering, and wave-like tunnelling between branches, on forces from r²SCAN", "program": "The DFT code, phono3py 4.13 and FourPhonon 1.3, with our own scripts for the force constants", "known_error": "In our test of r²SCAN near 300 K on 44 crystals that are bonded in three dimensions, it lay typically 13% above single crystals' measured values and 50% above polycrystals', and one in ten was off by a factor of 2."}, "notes": ["The conductivity is a mean over directions, for the perfect lattice as it is at 0 K, whether or not that survives to this temperature.", "The force constants were fitted to the forces in 26 randomly displaced supercells.", "The strongest bonds set the cubic forces' share, which says little of a loosely held atom.", "The carriers' medians are weighted by the heat that each mode carries, and that of the free path needn't be the product of the other two. These medians follow whichever modes still carry the heat, so more scattering can raise them.", "Branches are counted from the lowest at each wavevector.", "The phonons' mesh has 125 wavevectors, and a listed mode's share of the heat is that of all its equivalent wavevectors together. The modes nearest Γ also stand for the longer waves that the mesh misses, so their shares, and those of the lowest frequencies, depend on the mesh.", "Tunnelling between branches is in the conductivity, and is left out of the shares of the heat and of the medians.", "Wavevectors q are in the reciprocal axes of the conventional cell.", "The remaining notes are on the crystal's structure and ground state.", "A crystal with this formula and space group has been made, but this one began from another, predicted structure, and needn't have the same arrangement of atoms.", "The gap in r²SCAN is typically 20 to 30% too narrow, by our tests."], "structure": {"origin_choice": 2, "cell": {"a": 14.684}, "sites": [["Si", "8a", 0.125, 0.125, 0.125], ["Si", "32e", 0.217, 0.217, 0.217], ["Si", "96g", 0.0675, 0.0675, 0.3705]], "relaxed_in": "r²SCAN", "starting_structure": "a calculated one from the Open Quantum Materials Database"}, "values": {"conductivity_W_per_m_K": 61, "isotopically_pure_conductivity_W_per_m_K": 63, "conductivity_in_100_nm_grains_W_per_m_K": 11, "frequency_below_which_heat_is_carried_in_100_nm_grains_cm-1": {"50%": 121, "90%": 236}, "percent_of_heat_by_the_lowest_three_branches_in_100_nm_grains": 43, "lattice_thermal_diffusivity_mm2_per_s": 43, "isochoric_heat_capacity_MJ_per_m3_K": 1.43, "heat_carriers": {"median_free_path_nm": 670, "median_speed_km_per_s": 4.7, "median_lifetime_ps": 150, "percent_of_heat_capacity_that_carries_half_the_heat": 0.64}, "frequency_below_which_heat_is_carried_cm-1": {"50%": 71, "90%": 160}, "percent_of_heat_by_frequency_cm-1": {"0 to 50": 23, "50 to 75": 33, "75 to 100": 16, "100 to 125": 10, "125 to 150": 7, "150 to 175": 5, "175 to 200": 1, "200 to 225": 3, "over 225": 3}, "percent_of_heat_by_branch": {"1": 25, "2": 27, "3": 26, "4": 1, "5": 3, "6": 5, "7 to 102": 13}, "modes_that_carry_the_most_heat": [{"branch": 3, "at": "q = (1/5, 1/5, 1/5)", "equivalent_wavevectors": 8, "frequency_cm-1": 67, "speed_km_per_s": 8.3, "lifetime_ps": 190, "percent_of_heat": 12.9}, {"branch": 3, "at": "q = (2/5, 0, 0)", "equivalent_wavevectors": 6, "frequency_cm-1": 77, "speed_km_per_s": 8.2, "lifetime_ps": 170, "percent_of_heat": 7.9}, {"branch": 2, "at": "q = (1/5, 1/5, 1/5)", "equivalent_wavevectors": 8, "frequency_cm-1": 39, "speed_km_per_s": 4.8, "lifetime_ps": 330, "percent_of_heat": 7.5}, {"branch": 1, "at": "q = (1/5, 1/5, 1/5)", "equivalent_wavevectors": 8, "frequency_cm-1": 39, "speed_km_per_s": 4.8, "lifetime_ps": 330, "percent_of_heat": 7.5}, {"branch": 2, "at": "q = (3/5, 1/5, 1/5)", "equivalent_wavevectors": 24, "frequency_cm-1": 72, "speed_km_per_s": 4.3, "lifetime_ps": 140, "percent_of_heat": 5.2}, {"branch": 1, "at": "q = (3/5, 1/5, 1/5)", "equivalent_wavevectors": 24, "frequency_cm-1": 71, "speed_km_per_s": 4.1, "lifetime_ps": 130, "percent_of_heat": 4.4}, {"branch": 2, "at": "q = (2/5, 0, 0)", "equivalent_wavevectors": 6, "frequency_cm-1": 44, "speed_km_per_s": 4.7, "lifetime_ps": 280, "percent_of_heat": 4.2}, {"branch": 1, "at": "q = (2/5, 0, 0)", "equivalent_wavevectors": 6, "frequency_cm-1": 44, "speed_km_per_s": 4.7, "lifetime_ps": 280, "percent_of_heat": 4.2}], "heat_capacity_weighted_anharmonic_linewidth_percent_of_frequency": 0.23, "cubic_forces_at_classical_thermal_displacements_percent_of_harmonic": 15, "four_phonon_percent_of_heat_carrying_phonons_scattering": 5, "tunnelling_percent_of_conductivity": 1}, "measured": ["Measured on Si (diamond, Fd-3m): thermal conductivity 1.57 W/(cm K).", "Measured on Si (diamond cubic, Fd-3m): thermal conductivity 150 W/(m K) (300 K).", "Measured on Si (cubic, Fd-3m): thermal conductivity 1.56 W/(cm K)."], "ground_state": {"method": "r²SCAN", "program": "dft", "energy_above_hull_meV_per_atom": 82, "magnetic_order": "none"}, "notes_on_the_results": {"notes": ["The conductivity would be 6% higher without four-phonon scattering, and 1% higher in the relaxation-time approximation.", "Our own correction for the longest sound waves, which phono3py's mesh samples poorly, gives 22% of the conductivity.", "The grains' walls are taken to scatter every phonon. The conductivity in grains includes 0.46 W/(m K) of tunnelling, which was calculated again with the walls' scattering added to the modes' widths.", "By the fitted force constants, the lowest optical mode at Γ is 123 cm⁻¹; and the lowest mode of the waves that double the cell, at L, is 83 cm⁻¹, moving the atoms mostly across the wavevector.", "A separate calculation of its harmonic spectrum, by frozen waves, found no imaginary mode at its own wavevectors.", "The remaining notes are on the crystal's structure and ground state.", "Another structure of this formula, a measured one (COD 4104917) in space group Fd-3m too but with its atoms arranged differently, lies 82 meV per atom below the crystal."]}, "run_times": {"this_property": ["Drawing of randomly displaced supercells: 1 s on 4 vCPUs (Intel Xeon).", "r²SCAN single point, 30 runs: from 10 s (136 atoms, 2 k-points) to 50 s (170 atoms, 2×2×2 k-mesh) on 16 vCPUs (AMD EPYC), summing to 8.9 min.", "phono3py and FourPhonon, phonon Boltzmann transport with three-phonon scattering and randomly sampled four-phonon processes, after a fit of force constants to given forces (34 atoms, 125 three-phonon q-points): 2.3 min on 16 vCPUs (Intel Xeon).", "Together these used 3.0 vCPU-hours."]}}